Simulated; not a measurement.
{"material": "amorphous SiO₂/largely crystalline HfO₂ with an oxide layer of 75% Be and 25% Ta", "family": "dipole layers between amorphous silica and largely crystalline hafnia", "design": {"dopant": "Be", "codopant": "Ta", "share": 25}, "added_cations_1e14_per_cm2": {"Be": 5.44, "Ta": 1.81}, "method": "Learned potentials made this structure. NEP89 quenched the two films, and PET-MAD relaxed them, and then, with every mass set to 25 u, melted the middle of the stack at 5000 K, held it at 3200 K for 4.5 ps, cooled it to 1400 K in 9 ps and then to 100 K, and relaxed it. r²SCAN at 500 eV (PAW, Γ point, dipole correction) then relaxed it for up to 12 steps, towards 0.12 eV/Å. Atoms tagged 0 stayed where the potentials put them, and those tagged 2 moved as one body. The undoped stacks' and crystalline oxides' values were calculated beforehand in the DFT code, with the same PAW files. A threshold shift is the vacuum step of a blank, which is the same stack with a layer of HfO₂, less this stack's.", "check_against_measurements": "This method missed its check: for six elements, differences between mean shifts were 0.32 V off, where 0.25 was allowed and predicting no change gives 0.44. That supports a large change's direction, and not its size. The other quantities are unchecked. No measured shift was compared for Be.", "limits": "There is no silicon channel, gate metal or fixed charge, and the layer was put at the interface by hand. The potentials have no explicit long-range electrostatics. PET-MAD's energies favour large dipoles more than r²SCAN's do, so it probably exaggerates differences between layers. The slab's free faces can set its gap. The melt's height is fixed by an assumed volume for each oxide, which the added thickness mostly repeats.", "note": "This is one small glass. Its step scatters from glass to glass by 0.6 to 1.2 V, depending on the layer, so only the mean of many is a prediction. A state's shares are as the DFT code divides it among the atoms, and another division would give other shares.", "zero_of_the_shifts": "The blank only adds HfO₂ to HfO₂, which should shift nothing, yet its vacuum step lies 0.26 ± 0.05 V from that of the stack with no layer, for an unknown cause. So the zero of these shifts is unsure by about that much, and those from the blank were mostly more negative than the measured ones.", "threshold_shift_of_all_cells_V": {"mean": 0.172, "standard_error": 0.075, "cells": 128, "mean_from_the_stack_with_no_layer": 0.437}, "r2SCAN": {"vacuum_step_hafnia_less_silica_eV": -1.245, "slab_gap_eV": 3.471, "highest_filled_state_shares": {"O": 0.96, "Si": 0.0, "Hf": 0.04, "Ta": 0.0, "Be": 0.0}, "lowest_empty_state_shares": {"O": 0.32, "Si": 0.01, "Hf": 0.12, "Ta": 0.53, "Be": 0.01}, "threshold_shift_V": 0.279, "largest_force_left_eV_per_angstrom": 0.076, "dopants": {"Be": {"effective_coordination_number": 3.63, "oxygen_bond_angstrom": 1.629, "share_of_its_oxygens_on_Si": 0.53, "share_of_its_oxygens_on_Hf": 0.58}, "Ta": {"effective_coordination_number": 4.56, "oxygen_bond_angstrom": 1.915, "share_of_its_oxygens_on_Si": 0.4, "share_of_its_oxygens_on_Hf": 0.6}}, "Si_O_Si_bridges": 40, "oxygens_on_one_Si": 16, "O_O_bonds": 0}, "HSE06_on_that_structure": {"vacuum_step_hafnia_less_silica_eV": -1.315, "slab_gap_eV": 4.597}, "structure_from_the_learned_potentials": {"cell_angstrom": [10.5, 10.5, 28.0], "elements": "O Si Si Si O O O Si O O O O O O O Si O O Si Si O O Si O O Si O O Si O Si O Si O Si O O O Si O O O O O Si Si O O O Si O O O O Si O O Si O O O O O Si O Si O Si Si Si O O O O Hf O O O Hf Hf O Hf O Hf Hf O O Hf O O O O Hf O O O O Hf Hf O O O Hf O O Hf O O O O Hf O Hf Hf O O Hf Hf Hf O O O O O O O O O Hf O O Hf Hf Hf Hf O O O O Hf O O O O O O O Ta O O Be Be O Be O Be O O Be Be O O Ta", "tags": "0001010110010101001110110111000101111000000100001001010101111010110001011212121111122222121211121222222211212221121212112122121111212212112221111111111111111111111", "positions_angstrom": [[7.743, 0.365, 5.51], [9.655, 6.299, 8.129], [7.18, 1.645, 6.386], [8.813, 6.63, 11.208], [1.966, 5.513, 5.713], [2.854, 3.878, 9.717], [10.245, 7.582, 7.344], [2.57, 9.629, 10.224], [1.094, 10.108, 10.711], [6.762, 8.245, 5.316], [7.498, 1.3, 7.964], [9.737, 1.596, 10.501], [8.402, 5.485, 7.479], [5.477, 1.732, 11.839], [0.429, 5.288, 8.051], [0.488, 1.192, 14.997], [3.124, 0.401, 6.737], [3.268, 7.054, 7.475], [1.936, 6.322, 14.877], [3.592, 6.858, 10.86], [8.059, 5.265, 11.722], [9.973, 4.476, 5.759], [7.742, 4.192, 12.929], [6.051, 4.228, 13.041], [5.882, 6.712, 7.304], [1.075, 5.731, 11.918], [8.036, 8.009, 11.617], [7.508, 10.039, 9.963], [1.796, 0.036, 7.607], [5.55, 1.588, 6.186], [4.544, 6.226, 8.062], [3.224, 8.4, 11.006], [3.195, 3.532, 8.153], [9.134, 6.642, 9.621], [2.372, 3.392, 11.206], [0.463, 1.516, 16.66], [0.967, 4.164, 11.614], [1.057, 1.199, 8.501], [6.973, 10.341, 8.513], [4.412, 6.795, 5.177], [4.245, 4.676, 7.679], [9.366, 8.758, 5.325], [4.045, 2.17, 8.262], [4.371, 6.396, 12.198], [7.913, 9.271, 5.905], [8.308, 4.665, 6.082], [7.144, 5.593, 5.278], [2.264, 9.379, 8.652], [3.507, 3.557, 12.402], [2.872, 6.86, 5.897], [5.365, 10.351, 8.155], [4.59, 6.508, 9.647], [7.734, 9.245, 7.554], [3.776, 0.204, 10.49], [6.051, 6.814, 5.692], [1.827, 1.909, 11.013], [7.751, 3.126, 6.056], [7.467, 9.524, 11.486], [3.467, 6.906, 14.85], [5.89, 9.562, 11.834], [1.713, 5.832, 13.389], [1.903, 3.441, 7.141], [10.248, 6.621, 11.952], [0.908, 4.65, 6.618], [2.124, 6.219, 10.794], [4.806, 0.298, 11.723], [0.64, 10.018, 6.636], [0.274, 8.526, 6.145], [4.538, 0.976, 7.304], [0.706, 1.119, 10.147], [1.712, 7.989, 5.507], [8.26, 0.196, 12.317], [5.983, 3.898, 19.091], [2.051, 5.816, 21.002], [8.625, 10.102, 16.103], [10.024, 2.321, 20.795], [6.947, 5.869, 17.092], [2.052, 9.316, 21.005], [3.992, 2.701, 18.76], [3.003, 2.976, 15.377], [6.387, 0.685, 19.207], [1.622, 5.078, 17.869], [1.996, 4.98, 15.824], [3.518, 9.315, 22.402], [6.182, 0.572, 21.3], [7.298, 2.323, 21.003], [4.77, 5.821, 20.818], [6.182, 7.57, 21.301], [1.22, 10.301, 14.723], [4.813, 0.569, 22.775], [8.668, 3.416, 18.045], [7.628, 4.072, 22.819], [5.314, 5.897, 18.585], [3.543, 4.876, 18.567], [0.764, 3.794, 19.09], [7.295, 9.322, 21.005], [6.23, 6.745, 14.35], [3.518, 2.315, 22.402], [8.775, 2.32, 22.383], [10.067, 7.57, 22.75], [7.626, 0.573, 22.818], [10.023, 5.819, 20.795], [3.517, 5.815, 22.4], [4.77, 9.321, 20.819], [1.161, 6.919, 18.437], [10.154, 7.494, 17.253], [2.37, 7.565, 22.819], [8.559, 0.773, 17.843], [2.37, 4.065, 22.818], [4.813, 7.567, 22.776], [0.938, 0.565, 21.283], [7.155, 3.002, 16.062], [2.152, 0.261, 17.45], [0.938, 4.065, 21.28], [3.424, 0.906, 15.848], [2.369, 0.565, 22.823], [8.339, 4.647, 16.312], [8.775, 5.819, 22.383], [10.214, 2.116, 18.546], [4.689, 7.124, 17.123], [10.068, 4.067, 22.751], [6.217, 7.656, 19.197], [10.065, 0.57, 22.751], [4.813, 4.069, 22.777], [2.517, 2.917, 17.311], [4.771, 2.322, 20.819], [6.798, 9.533, 16.988], [8.457, 8.074, 15.756], [7.323, 9.344, 18.897], [4.918, 8.967, 15.398], [2.052, 2.314, 21.005], [6.47, 7.688, 16.123], [0.937, 7.566, 21.281], [8.774, 9.32, 22.383], [7.0, 2.282, 18.044], [7.297, 5.821, 21.004], [0.913, 7.448, 15.398], [3.514, 0.803, 18.7], [7.628, 7.57, 22.817], [6.182, 4.071, 21.301], [10.023, 9.32, 20.795], [10.493, 9.438, 16.699], [2.564, 8.968, 16.664], [5.136, 2.453, 17.145], [4.901, 2.281, 14.439], [8.381, 4.719, 14.325], [10.07, 5.459, 16.9], [4.874, 5.684, 13.846], [8.846, 8.226, 18.502], [4.596, 4.441, 15.327], [8.022, 1.088, 13.671], [4.955, 2.889, 12.715], [6.892, 0.391, 14.668], [5.635, 3.099, 15.66], [1.344, 2.436, 14.418], [3.764, 8.053, 16.148], [9.359, 0.996, 14.691], [4.025, 0.014, 13.172], [1.239, 9.033, 15.625], [8.756, 1.58, 11.605], [8.173, 2.611, 12.697], [0.871, 0.61, 19.096], [4.904, 0.266, 14.763]]}, "structure_after_r2SCAN": {"cell_angstrom": [10.5, 10.5, 28.0], "elements": "O Si Si Si O O O Si O O O O O O O Si O O Si Si O O Si O O Si O O Si O Si O Si O Si O O O Si O O O O O Si Si O O O Si O O O O Si O O Si O O O O O Si O Si O Si Si Si O O O O Hf O O O Hf Hf O Hf O Hf Hf O O Hf O O O O Hf O O O O Hf Hf O O O Hf O O Hf O O O O Hf O Hf Hf O O Hf Hf Hf O O O O O O O O O Hf O O Hf Hf Hf Hf O O O O Hf O O O O O O O Ta O O Be Be O Be O Be O O Be Be O O Ta", "tags": "0001010110010101001110110111000101111000000100001001010101111010110001011212121111122222121211121222222211212221121212112122121111212212112221111111111111111111111", "positions_angstrom": [[7.743, 0.365, 5.51], [9.655, 6.299, 8.129], [7.18, 1.645, 6.386], [8.735, 6.676, 11.173], [1.966, 5.513, 5.713], [2.835, 3.887, 9.706], [10.245, 7.582, 7.344], [2.533, 9.666, 10.22], [1.052, 10.129, 10.698], [6.762, 8.245, 5.316], [7.498, 1.3, 7.964], [9.679, 1.6, 10.466], [8.402, 5.485, 7.479], [5.407, 1.815, 11.805], [0.429, 5.288, 8.051], [0.334, 1.329, 14.879], [3.124, 0.401, 6.737], [3.268, 7.054, 7.475], [1.819, 6.46, 14.747], [3.516, 6.906, 10.799], [7.966, 5.309, 11.639], [9.973, 4.476, 5.759], [7.636, 4.259, 12.859], [5.958, 4.305, 13.003], [5.882, 6.712, 7.304], [1.01, 5.804, 11.809], [7.949, 8.041, 11.615], [7.484, 10.053, 9.965], [1.796, 0.036, 7.607], [5.55, 1.588, 6.186], [4.544, 6.226, 8.062], [3.188, 8.448, 11.019], [3.195, 3.532, 8.153], [9.097, 6.692, 9.596], [2.299, 3.426, 11.181], [0.324, 1.649, 16.549], [0.904, 4.235, 11.532], [1.057, 1.199, 8.501], [6.973, 10.341, 8.513], [4.412, 6.795, 5.177], [4.245, 4.676, 7.679], [9.366, 8.758, 5.325], [4.045, 2.17, 8.262], [4.265, 6.406, 12.134], [7.913, 9.271, 5.905], [8.308, 4.665, 6.082], [7.144, 5.593, 5.278], [2.264, 9.379, 8.652], [3.4, 3.602, 12.399], [2.872, 6.86, 5.897], [5.365, 10.351, 8.155], [4.569, 6.551, 9.635], [7.734, 9.245, 7.554], [3.725, 0.257, 10.452], [6.051, 6.814, 5.692], [1.749, 1.945, 11.018], [7.751, 3.126, 6.056], [7.4, 9.565, 11.489], [3.356, 7.031, 14.76], [5.821, 9.639, 11.823], [1.69, 5.941, 13.257], [1.903, 3.441, 7.141], [10.166, 6.66, 11.918], [0.908, 4.65, 6.618], [2.033, 6.3, 10.66], [4.744, 0.378, 11.69], [0.64, 10.018, 6.636], [0.274, 8.526, 6.145], [4.538, 0.976, 7.304], [0.659, 1.137, 10.135], [1.712, 7.989, 5.507], [8.182, 0.252, 12.304], [5.812, 4.035, 18.967], [1.841, 5.969, 20.877], [8.471, 10.238, 16.023], [9.814, 2.474, 20.67], [6.799, 6.005, 16.995], [1.842, 9.47, 20.88], [3.803, 2.822, 18.627], [2.84, 3.101, 15.246], [6.205, 0.832, 19.088], [1.47, 5.221, 17.743], [1.849, 5.127, 15.697], [3.308, 9.468, 22.277], [5.972, 0.725, 21.175], [7.087, 2.476, 20.878], [4.559, 5.974, 20.693], [5.972, 7.723, 21.176], [1.061, 10.443, 14.577], [4.602, 0.722, 22.65], [8.518, 3.562, 17.938], [7.418, 4.225, 22.694], [5.15, 6.04, 18.471], [3.384, 5.015, 18.444], [0.613, 3.942, 18.966], [7.084, 9.475, 20.88], [6.125, 6.848, 14.28], [3.307, 2.468, 22.277], [8.564, 2.473, 22.258], [9.856, 7.724, 22.625], [7.416, 0.726, 22.693], [9.813, 5.973, 20.67], [3.306, 5.968, 22.275], [4.559, 9.474, 20.694], [1.012, 7.068, 18.31], [10.02, 7.636, 17.108], [2.159, 7.718, 22.694], [8.408, 0.916, 17.756], [2.16, 4.218, 22.693], [4.603, 7.72, 22.65], [0.728, 0.719, 21.158], [6.992, 3.157, 15.981], [1.95, 0.351, 17.328], [0.727, 4.218, 21.155], [3.232, 1.041, 15.741], [2.159, 0.718, 22.698], [8.191, 4.781, 16.227], [8.564, 5.972, 22.258], [10.06, 2.264, 18.427], [4.525, 7.266, 17.032], [9.858, 4.22, 22.626], [6.076, 7.807, 19.069], [9.855, 0.723, 22.626], [4.603, 4.222, 22.651], [2.356, 3.084, 17.174], [4.56, 2.475, 20.694], [6.644, 9.676, 16.893], [8.307, 8.224, 15.631], [7.181, 9.5, 18.797], [4.782, 9.087, 15.313], [1.842, 2.467, 20.879], [6.33, 7.83, 16.046], [0.727, 7.72, 21.155], [8.563, 9.473, 22.258], [6.834, 2.435, 17.959], [7.086, 5.974, 20.878], [0.77, 7.581, 15.223], [3.295, 0.942, 18.574], [7.417, 7.723, 22.692], [5.972, 4.224, 21.176], [9.812, 9.473, 20.67], [10.376, 9.581, 16.566], [2.408, 9.08, 16.513], [4.98, 2.521, 17.041], [4.774, 2.396, 14.364], [8.286, 4.804, 14.239], [9.927, 5.603, 16.776], [4.77, 5.777, 13.798], [8.698, 8.403, 18.318], [4.466, 4.55, 15.278], [7.884, 1.201, 13.609], [4.864, 2.966, 12.69], [6.754, 0.525, 14.609], [5.475, 3.22, 15.591], [1.164, 2.589, 14.306], [3.622, 8.175, 16.037], [9.202, 1.142, 14.62], [3.92, 0.118, 13.116], [1.092, 9.168, 15.464], [8.689, 1.617, 11.566], [8.063, 2.679, 12.618], [0.676, 0.743, 18.984], [4.761, 0.396, 14.72]]}, "run_times": ["melt and quench of 2 cells with the learned potential PET-MAD, 64 runs (163 atoms): 3,108 to 7,064 s each on 4 vCPUs (AMD EPYC).", "r²SCAN relaxation, 128 runs (163 atoms): 104 to 1,560 s each on 16 vCPUs (AMD EPYC, Intel Xeon).", "HSE06 single point, 4 runs (163 atoms): 369 to 661 s each on 16 vCPUs (AMD EPYC, Intel Xeon)."]}